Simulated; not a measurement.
{"formula": "Cu2CdGeS4", "space_group": "Pmn2_1", "property": "relaxed structure and ground state", "method": {"name": "PBE", "program": "dft", "in_general": "The crystal is relaxed with density functional theory in a plane-wave PAW code, using PBE, a GGA functional, with spin. DFT starts from a learned potential's guess (PET-MAD or PET-OMat) where that lies near the starting structure, and from the starting structure too where the guess goes far. A few collinear magnetic orders are tried wherever a moment survives, and the relaxation keeps the starting symmetry unless such an order lowers it. All this is at 0 K, for perfectly ordered crystals, without zero-point energy, spin–orbit coupling, a Hubbard U or long-range dispersion forces."}, "structure": {"cell": {"a": 7.769, "b": 6.613, "c": 6.35}, "sites": [["Cu", "4b", 0.2492, 0.1711, 0], ["Cd", "2a", 0, 0.3433, 0.4989], ["Ge", "2a", 0, 0.6768, 0.9963], ["S", "2a", 0, 0.3429, 0.9031], ["S", "2a", 0, 0.7045, 0.3553], ["S", "4b", 0.2315, 0.8454, 0.8633]], "relaxed_in": "PBE", "starting_structure": "a measured one from the Crystallography Open Database", "before_relaxation": {"space_group": "Pmn2_1", "cell": {"a": 7.692, "b": 6.555, "c": 6.299}, "sites": [["Cu", "4b", 0.248, 0.176, 0], ["Cd", "2a", 0, 0.348, 0.495], ["Ge", "2a", 0, 0.679, 0.99], ["S", "2a", 0, 0.351, 0.894], ["S", "2a", 0, 0.699, 0.338], ["S", "4b", 0.226, 0.844, 0.859]]}}, "values": {"volume_Å3_per_atom": 20.39, "density_g_per_cm3": 4.48, "formation_energy_eV_per_atom": -0.417, "band_gap_eV": 0.31, "least_direct_gap_eV": 0.31, "magnetic_order": "none"}, "measured": ["Measured at an unlisted temperature: a = 7.692 Å, b = 6.555 Å and c = 6.299 Å (Parthé et al., Acta Crystallographica B 25, 1164, 1969; COD 2107119). The relaxed volume is 2.7% larger. In the measured cell, the relaxed fractional coordinates put every atom within 0.09 Å of its measured place."], "notes_on_the_results": {"notes": ["Relaxed Cu₂CdGeS₄: space group Pmn2_1, 16 atoms in the primitive cell, 20.39 Å³ per atom, 4.48 g/cm³", "Neighbours: Cu has 4 S (2 at 2.31 and 2 at 2.33 Å) [CuS₄ tetrahedron, angles 103 to 115°]. Cd has 4 S (1 at 2.56, 1 at 2.57 and 2 at 2.58 Å) [CdS₄ tetrahedron]. Ge has 4 S (2 at 2.28 and 2 at 2.29 Å) [GeS₄ tetrahedron, angles 104 to 112°]. S1 has 1 Ge at 2.29 Å, 2 Cu at 2.33 Å and 1 Cd at 2.57 Å. S2 has 1 Ge at 2.29 Å, 2 Cu at 2.31 Å and 1 Cd at 2.56 Å. S3 has 1 Ge at 2.28 Å, 2 Cu at 2.31 and 2.33 Å and 1 Cd at 2.58 Å. The shortest Cu–Cd distance is 3.76 Å, Cu–Ge 3.80 Å, Cd–Ge 3.85 Å and Cu–Cu 3.87 Å.", "Formation energy: −0.417 eV per atom, from fcc Cu (space group Fm-3m), hcp Cd (space group P6_3/mmc), Ge (space group Fd-3m) and orthorhombic S₈ (space group Fddd).", "Magnetism: no moments survive from a start with parallel spins.", "Band gap (PBE): 0.31 eV, direct, at Γ."]}, "run_times": {"this_calculation": ["PBE single point, 5 runs (16 atoms): from 7 s (36 k-points, light settings) to 27 s (128 k-points) on 4 vCPUs (AMD EPYC), summing to 76 s.", "PBE relaxation (16 atoms, 72 k-points, 6 steps): 22 s on 4 vCPUs (AMD EPYC).", "PBE single point with band energies (16 atoms, 72 k-points, bands at 95 k-points): 21 s on 16 vCPUs (Intel Xeon).", "PBE single point with band energies (16 atoms, 72 k-points, bands at 4 k-points): 21 s on 4 vCPUs (AMD EPYC).", "Together these used 14 vCPU-minutes."]}}